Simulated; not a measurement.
{"step": "SiHI3* → SiI3* + H*", "face": "IrSi(011)", "about": "Part of a network of reactions for the thermal atomic layer deposition of IrSi on itself. The slab was cut from the crystal at rev-vdW-DF2's lattice (a = 5.556, b = 3.295, c = 6.265 Å), and is 7.4 Å thick, with its lowest 50% of atoms held and Si outermost. In rev-vdW-DF2 it had the lowest surface energy, by only 1 to 3%, of 38 endings of 9 low-index faces that aren't polar, each in its smallest cell, at chemical potentials midway between those of the film's equilibria with its two neighbouring solids. In rev-vdW-DF2's tests of this slab with Cl, CO and an adatom, a finer k-mesh than the energies' moved an energy of adsorption by up to 0.03 eV (1.6%), and more held layers by 0.07 eV (4.1%), where the percentages are of those energies' mean size.", "method": "Plane-wave PAW DFT in our DFT code. rev-vdW-DF2 made the structures and vibrations, from starts that learned potentials proposed, and r²SCAN+rVV10, optB88-vdW and RPBE are single points on those structures. optB88-vdW is close kin to rev-vdW-DF2, so their agreement shows little, and RPBE has no dispersion, so it binds large fragments too weakly. A star marks what is adsorbed. Each fragment is alone in its cell on a clean face, where a film that grows is crowded and rough. Energies are electronic, with no zero-point energy unless they say so. The slab is Ir48Si48, with its lowest 48 atoms held, in a cell of 1.57 nm² by 25 Å, with a dipole correction. Its k-mesh is 2×2 shifted for structures and 2×2 shifted for energies, which are extrapolated from a Gaussian smearing of 0.2 eV. Each energy had a search for lower electronic states. rev-vdW-DF2's also tested for a magnet, and the other methods have spin only where it found one. Wavenumbers are with the slab held still, so by the reduced mass the stretch of a bond to one of its atoms is too low, by up to about half where that atom is much the lighter. Reactants and products are each at their lowest found, and apart, from runs that aren't among those timed here. For a metal complex that any cycle doses, a whole silane, H2, O2, O3 and N2O, that is only among the forms in which it lands from the gas. Free molecules and solids were relaxed in rev-vdW-DF2 too, in cells and meshes of their own, and each method has one cutoff for them and the slab. Atoms count as bonded within 1.22 times the sum of their covalent radii plus 0.1 Å, and hollows of different stacking aren't told apart.", "search": "The learned potential PET-MAD began 18 scans and 40 guesses with the bonds half made, and refined the lowest, which it also tried at 24 other places. Another learned potential climbed from 32 copies of the lowest tops. DFT tried 2 of the lowest paths, and a lower one may exist. Moves between sites and conformers are taken to be faster than the step. One calculator jumped between all these structures, which is the likely cause of any warning on its trajectory's energy.", "known_errors": ["Against 15 barriers of small molecules on Ru, Rh, Ir and NiAl, derived from measurements (three are those of functionals that match molecular beams, one of them RPBE), the mean absolute error was 0.41 eV (46% of the mean size) in rev-vdW-DF2, 0.50 (55%) in r²SCAN+rVV10, 0.35 (39%) in optB88-vdW and 0.16 (18%) in RPBE. On average rev-vdW-DF2 put the 7 from the gas 0.56 eV (77%) too low, the 5 splittings on the surface 0.29 eV (31%) too low and the 3 recombinations 0.28 eV (22%) too high. In rev-vdW-DF2, 29 differences between them of over 0.2 eV (0.87 on average) were 58% off, and 86% had the right sign. So rev-vdW-DF2 missed our pass mark (0.2 eV and 25%, with differences under 50% off and 85% right in sign). RPBE met it. Trends between faces are barely tested. No measured case had a halogen, a precursor or a large ligand, or was on Mo or a silicide.", "A random 162 steps were searched again on PET-MAD alone, about three times as hard and from another seed. In rev-vdW-DF2 its top was over 0.1 eV lower (about 14% of a typical barrier) in 24, and that much higher in 11. Only 10 of the lower ones were converged saddles that lead to the products, and those were at most 0.5 eV lower.", "As a test of the program alone, VASP made r²SCAN+rVV10 single points on the same structures for 1099 steps of smaller fragments without spin. Its barriers differed from our DFT code's by a mean 0.004 eV (0.6% of their mean size), and by at most 0.03."], "outcome": "On the lowest proposed path DFT couldn't converge this step's saddle, so the barrier is only an estimate, which may be too high or too low. The top is no stationary point: DFT relaxed it with its reacting coordinates held where PET-MAD's path was highest, and with springs on any other bond within the adsorbate that was about to part. ", "in_rev-vdW-DF2": {"apart": {"H*": "H to 1 Ir", "SiI3*": "I to 1 Si (×2); Si to 1 Ir"}, "at_the_top": {"bonds_to_the_slab_Å": {"I1–Si(s)": [3.07], "H3–Ir(s)": [1.91]}, "own_bonds_Å": {"I1–Si2": 2.52, "Si2–H3": 1.53, "Si2–I4": 2.45, "Si2–I5": 2.46}, "bader_charge_e": 0.03, "bader_charges_e": {"I1": -0.35, "Si2": 1.73, "H3": -0.52, "I4": -0.42, "I5": -0.42}, "work_function_eV": {"clean": 4.95, "with_it": 4.65}, "d_band_centre_of_the_bonded_atoms_when_clean_eV": -2.14, "largest_move_of_a_slab_atom_Å": 0.06, "wavenumbers_cm-1": "3i 12 15 28 29 45 63 70 109 234 346 377 464 636 1817", "structure_Å": "I1 0.00 0.00 3.03; Si2 2.49 -0.14 2.64; H3 2.59 -0.30 1.12; I4 3.57 1.96 3.30; I5 3.45 -2.10 3.78; Si(s) -0.46 0.31 0.02; Ir(s) 3.50 -0.45 -0.55"}}, "notes": ["SiHI3* has no energy, as it relaxed to SiI2* + H* + I*.", "Past the top further bonds part, to give SiI2* + H* + I*, so the path doesn't end at the equation's products, and any backward rate follows only from detailed balance."], "doubts": ["Some of these results are doubtful; see the notes after them."], "notes_on_the_results": {"doubts": ["On PET-MAD the molecule broke as it landed in 21 of 112 tries, so it probably also has a faster way to split than this one."]}, "run_times": ["a search for a fragment's poses with the learned potential PET-MAD (101 atoms): 682 s on 16 vCPUs (AMD EPYC).", "a search for a step's saddles with the learned potential PET-MAD (101 atoms): 1,052 s on 16 vCPUs (Intel Xeon).", "rev-vdW-DF2 search for a saddle and its ends in our DFT code, with the learned potential PET-MAD choosing the steps, 2 runs (101 atoms): 1,853 to 3,959 s each on 16 vCPUs (AMD EPYC, Intel Xeon).", "rev-vdW-DF2 relaxation of a slab in our DFT code (96 atoms): 55 s on 16 vCPUs (AMD EPYC).", "rev-vdW-DF2 single point on a slab in our DFT code, with a search for lower electronic states, 3 runs (96 to 101 atoms): 29 to 270 s each on 16 vCPUs (AMD EPYC).", "r²SCAN+rVV10 single point on a slab in our DFT code, with a search for lower electronic states, 2 runs (96 to 101 atoms): 116 to 499 s each on 16 vCPUs (AMD EPYC, Intel Xeon).", "optB88-vdW single point on a slab in our DFT code, with a search for lower electronic states, 2 runs (96 to 101 atoms): 31 to 64 s each on 16 vCPUs (AMD EPYC, Intel Xeon).", "RPBE single point on a slab in our DFT code, with a search for lower electronic states, 2 runs (96 to 101 atoms): 21 to 36 s each on 16 vCPUs (AMD EPYC).", "searches for saddles and their ends with a learned potential, and not DFT (101 atoms): 7 s on one shared H100.", "rev-vdW-DF2 force constants of an adsorbate by finite differences in our DFT code (101 atoms): 486 s on 16 vCPUs (AMD EPYC)."]}